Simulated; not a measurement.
{"reaction": "WO(OiPr)4 → WO(OH)(OiPr)3 + propene", "what": "Loss of an alkene from OiPr in tetraisopropoxooxotungsten, in the gas", "ligands": {"OiPr": "isopropoxo", "OH": "hydroxo"}, "about": "Each species is calculated as one uncharged molecule in vacuum, in its lowest form found, whatever its form in a real solid, liquid or vapour. Molecules are chosen to fill series, and some have never been made.", "method": {"program": "The DFT code, in Gaussian basis sets, with all electrons and scalar relativity (X2C).", "structures": "Shapes, conformers and spins were searched with the learned potential OrbMol-v2. The lowest few of each spin were then relaxed in PBE0-D3(BJ), which also gave the harmonic vibrations. That used x2c-TZVPPall on C and H, and the energies' basis on other atoms.", "energies": "Single points on those structures, each with a search for lower electronic states, in x2c-TZVPPall (quadruple zeta from K on) with added diffuse functions, and with no counterpoise correction. Open shells are unrestricted, and so is a singlet where that lowers it. Each species has the spin that is lowest in ωB97M-V, which is the main method. ωB97M(2) is a double hybrid.", "thermal_terms": "An ideal gas at 1 bar, of rigid rotors with PBE0-D3(BJ)'s unscaled harmonic vibrations. The entropy of modes under about 100 cm⁻¹ is damped by Grimme's formula. Only one conformer counts, so entropies and free energies of floppy molecules are rough. All the methods share these terms, and the spin–orbit shift.", "charges_and_bond_orders": "Intrinsic charges and spin populations come from the DFT code's own form of intrinsic atomic orbitals, and bond orders are Wiberg–Mayer indices in similar orbitals.", "spin_orbit_coupling": "Its shift is that of self-consistent two-component PBE0, in a triple-zeta basis with spin–orbit core potentials on heavy atoms. A light degenerate radical has its first-order lowering instead, and a free F, Cl or Br atom has its hydride's shift plus that lowering (an atom's from the DFT code's built-in PBE atom)."}, "check_against_measurements": "This kind of step is unchecked, as the check had no such case. On 16 measured enthalpies of reductive elimination (of H2, CH4, SiH4 or a halogen, mostly from groups 13 and 14), ωB97M-V is off by a mean of 11 kJ/mol (3.7%), and passes the marks that were set beforehand.", "check_of_the_search": "Of 139 random reactions that were searched again, with 2.5 times the effort and other random starts, 0 of 263 species and 2 of 32 saddles came out over 4 kJ/mol lower. The largest fall in a barrier was 41 kJ/mol (13%). The reaction enthalpies moved by a mean of 0.1 kJ/mol (0.04%). That leaves out 1 whose repeat hadn't ended.", "products_less_reactants": {"enthalpy_at_298_K_kJ_per_mol": {"ωB97M-V": 73.8, "PBE0-D3(BJ)": 83.0, "r²SCAN-D4": 77.6, "ωB97M(2)": 78.2}, "agreement": "The 4 values agree on its sign. They span 9 kJ/mol, or 12% of ωB97M-V's.", "its_parts_kJ_per_mol": {"ωB97M-V electronic energy": 83.7, "spin–orbit shift": 0.0, "PBE0-D3(BJ) zero-point energy": -11.3, "heating to 298 K": 1.4}, "PBE0-D3(BJ)_entropy_at_298_K_J_per_mol_K": 187, "ωB97M-V_Gibbs_energy_at_1_bar_kJ_per_mol": {"298 K": 18, "500 K": -23, "700 K": -64}, "D3(BJ)_dispersion's_part_of_PBE0's_value_kJ_per_mol": 17.4}, "barrier": {"path": "One step, in the reactant's spin, in which a hydrogen moves from the alkyl group's second carbon to the ligand's donor atom, whose bond to that group breaks. No other mechanism was searched, and one may be faster.", "search": "It's the lowest found in 48 tries with the learned potential OrbMol-v2, refined in PBE0-D3(BJ). It was followed downhill to both sides in PBE0-D3(BJ) too.", "check_against_measurements": "This kind of step is unchecked, as the check had no such case. A check on 9 measured activation energies (of β-hydride elimination from alkyls of B, Al and Ga, and of the decay of SiH4, Si2H6 and GeH4) missed its marks, as only 5 gave a saddle in PBE0. With ωB97M-V added for such saddles, 9 of the same cases give one, and ωB97M-V is off by a mean of 10 kJ/mol (6.3%), and most on Si2H6, whose saddle lies under its products. Its changes between like molecules are 83% off, and too few are clear for a verdict.", "from_the_separate_reactants_to_the_saddle_without_tunnelling": {"enthalpy_at_298_K_kJ_per_mol": {"ωB97M-V": 218.0, "PBE0-D3(BJ)": 218.3, "r²SCAN-D4": 206.2, "ωB97M(2)": 217.6}, "agreement": "The 4 values agree on its sign. They span 12 kJ/mol, or 6% of ωB97M-V's.", "its_parts_kJ_per_mol": {"ωB97M-V electronic energy": 236.6, "spin–orbit shift": -0.1, "PBE0-D3(BJ) zero-point energy": -19.1, "heating to 298 K": 0.6}, "PBE0-D3(BJ)_entropy_at_298_K_J_per_mol_K": 3, "ωB97M-V_Gibbs_energy_at_1_bar_kJ_per_mol": {"298 K": 217, "500 K": 217, "700 K": 216}, "D3(BJ)_dispersion's_part_of_PBE0's_value_kJ_per_mol": -0.8}, "saddle_in_PBE0-D3(BJ)": {"imaginary_wavenumber_cm⁻¹": 960, "breaking": [{"bond": "C–H", "length_Å": 1.209, "order": 0.55}, {"bond": "O–C", "length_Å": 2.334, "order": 0.14}], "forming": [{"bond": "O–H", "length_Å": 1.565, "order": 0.17}], "moving_hydrogen's_intrinsic_charge_e": 0.34, "centre's_intrinsic_charge_e": 1.96, "atoms_Å": "W 0.000 0.000 0.000; O -0.285 1.447 -0.871; C 1.806 -0.886 -3.087; C 1.672 -1.777 -1.869; C 1.614 -3.246 -2.231; O 0.501 -1.445 -1.159; H 2.720 -1.118 -3.639; H 1.840 0.164 -2.791; H 0.953 -1.027 -3.756; H 2.525 -1.597 -1.204; H 0.765 -3.442 -2.891; H 2.527 -3.553 -2.745; H 1.499 -3.856 -1.334; C 3.898 0.266 1.556; C 2.616 0.949 1.127; C 2.877 2.244 0.381; O 1.889 0.059 0.308; H 4.476 0.909 2.223; H 3.676 -0.666 2.079; H 4.511 0.033 0.683; H 2.006 1.164 2.015; H 3.491 2.051 -0.502; H 3.405 2.956 1.019; H 1.941 2.695 0.052; C -2.292 2.567 1.584; C -2.503 1.183 1.999; C -2.422 0.714 3.314; O -0.321 0.404 1.717; H -1.686 2.611 0.675; H -1.881 3.192 2.375; H -3.287 2.949 1.314; H -2.736 0.459 1.217; H -2.339 1.436 4.119; H -2.894 -0.234 3.544; H -1.313 0.427 2.927; C -3.463 -2.456 -0.481; C -2.362 -1.615 -1.095; C -2.881 -0.688 -2.177; O -1.740 -0.872 -0.073; H -3.059 -3.096 0.305; H -3.935 -3.089 -1.235; H -4.235 -1.817 -0.043; H -1.604 -2.276 -1.532; H -3.638 -0.011 -1.771; H -3.335 -1.259 -2.990; H -2.070 -0.085 -2.588"}}, "rates": {"method": "Transition-state theory for this one path, with no tunnelling or recrossing. It's capped where the step or its reverse would outrun the collisions of hard spheres 5 Å across. It's the forward rate alone, in the high-pressure limit, so a small molecule at a reactor's pressure can be far slower, and a surface far faster. The rates aren't checked against measurements, and an error of 10 kJ/mol changes one 8-fold at 300 °C. The methods share their entropies, whose error can be tenfold too, and isn't in the spread.", "200 °C": {"log10_of_the_rate_per_s": {"ωB97M-V": -10.9, "PBE0-D3(BJ)": -11.0, "r²SCAN-D4": -9.6, "ωB97M(2)": -10.9}, "spread_across_methods_in_powers_of_ten": 1.3, "in_ωB97M-V": {"set_by": "the saddle", "ΔH_kJ_per_mol": 219, "log10_of_the_prefactor_of_exp(−ΔH/RT)_per_s": 13.2}}, "300 °C": {"log10_of_the_rate_per_s": {"ωB97M-V": -6.6, "PBE0-D3(BJ)": -6.7, "r²SCAN-D4": -5.6, "ωB97M(2)": -6.6}, "spread_across_methods_in_powers_of_ten": 1.1, "in_ωB97M-V": {"set_by": "the saddle", "ΔH_kJ_per_mol": 219, "log10_of_the_prefactor_of_exp(−ΔH/RT)_per_s": 13.3}}, "400 °C": {"log10_of_the_rate_per_s": {"ωB97M-V": -3.6, "PBE0-D3(BJ)": -3.6, "r²SCAN-D4": -2.7, "ωB97M(2)": -3.6}, "spread_across_methods_in_powers_of_ten": 0.9, "in_ωB97M-V": {"set_by": "the saddle", "ΔH_kJ_per_mol": 219, "log10_of_the_prefactor_of_exp(−ΔH/RT)_per_s": 13.4}}}, "species": [{"species": "WO(OiPr)4", "name": "tetraisopropoxooxotungsten", "formula": "C12H28O5W", "spin": "singlet", "starts_relaxed": {"by the learned potential": 48, "by DFT, until clearly higher": 2}, "in_PBE0-D3(BJ)": {"bonds_to_the_centre": [{"ligand": "O", "count": 1, "distances_Å": {"W–O": 1.695}, "bond_order": 1.79, "relaxed_force_constant_N_per_m": 895, "ligand's_intrinsic_charge_e": -0.6}, {"ligand": "OiPr", "count": 2, "distances_Å": {"W–O": 1.883}, "bond_order": 0.89, "relaxed_force_constant_N_per_m": 365, "ligand's_intrinsic_charge_e": -0.31}, {"ligand": "OiPr", "count": 2, "distances_Å": {"W–O": 1.897}, "bond_order": 0.83, "relaxed_force_constant_N_per_m": 348, "ligand's_intrinsic_charge_e": -0.37}], "angles_degrees": {"O–W–O": [83, 84, 85, 89, 103, 105, 106, 111, 143, 152]}, "centre's_charge_e": {"intrinsic": 1.99, "Bader": 3.08}, "dipole_moment_D": 2.52, "highest_filled_level_eV": -7.79, "orbital_gap_eV": 5.91, "zero_point_energy_kJ_per_mol": 1041.2, "entropy_at_298_K_J_per_mol_K": 706, "strongest_harmonic_infrared_bands_[cm⁻¹,km/mol]": [[616, 380], [1009, 382], [1021, 633], [1145, 384], [1194, 264]], "atoms_Å": "W 0.000 0.000 0.000; O -0.348 -1.510 -0.688; C -2.832 0.489 3.117; C -1.787 1.101 2.211; C -0.751 1.902 2.975; O -1.175 0.069 1.470; H -2.361 -0.171 3.849; H -3.546 -0.094 2.536; H -3.375 1.269 3.654; H -2.274 1.757 1.476; H -0.231 1.268 3.697; H -0.009 2.333 2.300; H -1.229 2.720 3.518; C 1.811 -2.542 1.930; C 1.539 -1.111 2.344; C 2.618 -0.547 3.241; O 1.447 -0.288 1.193; H 1.849 -3.192 2.807; H 2.768 -2.608 1.409; H 1.029 -2.909 1.263; H 0.572 -1.065 2.863; H 2.694 -1.129 4.162; H 2.396 0.489 3.503; H 3.584 -0.574 2.734; C -1.760 3.460 -1.622; C -1.077 2.142 -1.915; C -1.736 1.377 -3.043; O -1.093 1.357 -0.740; H -1.266 3.973 -0.796; H -1.729 4.110 -2.499; H -2.806 3.296 -1.352; H -0.025 2.321 -2.167; H -1.220 0.431 -3.217; H -2.778 1.161 -2.799; H -1.709 1.958 -3.967; C 2.611 -0.817 -2.401; C 2.644 0.349 -1.436; C 3.387 1.545 -1.990; O 1.324 0.757 -1.119; H 2.048 -1.653 -1.984; H 3.625 -1.157 -2.620; H 2.137 -0.519 -3.339; H 3.112 0.030 -0.496; H 3.374 2.368 -1.274; H 4.426 1.285 -2.201; H 2.922 1.884 -2.918"}}, {"species": "WO(OH)(OiPr)3", "name": "hydroxotriisopropoxooxotungsten", "formula": "C9H22O5W", "spin": "singlet", "starts_relaxed": {"by the learned potential": 48, "by DFT, until clearly higher": 2}, "in_PBE0-D3(BJ)": {"bonds_to_the_centre": [{"ligand": "O", "count": 1, "distances_Å": {"W–O": 1.695}, "bond_order": 1.78, "relaxed_force_constant_N_per_m": 894, "ligand's_intrinsic_charge_e": -0.6}, {"ligand": "OH", "count": 1, "distances_Å": {"W–O": 1.929}, "bond_order": 0.79, "relaxed_force_constant_N_per_m": 340, "ligand's_intrinsic_charge_e": -0.42}, {"ligand": "OiPr", "count": 1, "distances_Å": {"W–O": 1.882}, "bond_order": 0.86, "relaxed_force_constant_N_per_m": 366, "ligand's_intrinsic_charge_e": -0.35}, {"ligand": "OiPr", "count": 1, "distances_Å": {"W–O": 1.871}, "bond_order": 0.94, "relaxed_force_constant_N_per_m": 388, "ligand's_intrinsic_charge_e": -0.28}, {"ligand": "OiPr", "count": 1, "distances_Å": {"W–O": 1.901}, "bond_order": 0.83, "relaxed_force_constant_N_per_m": 340, "ligand's_intrinsic_charge_e": -0.36}], "angles_degrees": {"O–W–O": [81, 83, 87, 92, 101, 103, 108, 115, 137, 155]}, "centre's_charge_e": {"intrinsic": 2.01, "Bader": 3.08}, "dipole_moment_D": 2.76, "highest_filled_level_eV": -8.03, "orbital_gap_eV": 5.99, "zero_point_energy_kJ_per_mol": 820.6, "entropy_at_298_K_J_per_mol_K": 628, "strongest_harmonic_infrared_bands_[cm⁻¹,km/mol]": [[629, 318], [996, 290], [1006, 197], [1027, 299], [1142, 296]], "atoms_Å": "W 0.000 0.000 0.000; O -0.031 -0.771 1.510; O -0.425 -1.128 -1.506; H 0.344 -1.553 -1.891; C 0.362 4.146 0.441; C -0.057 2.822 1.039; C 0.347 2.674 2.490; O 0.535 1.784 0.266; H -0.105 4.972 0.981; H 1.446 4.262 0.501; H 0.066 4.205 -0.607; H -1.146 2.712 0.955; H 1.429 2.781 2.593; H -0.135 3.441 3.098; H 0.057 1.695 2.876; C -2.296 2.019 -1.991; C -2.704 0.772 -1.232; C -4.092 0.875 -0.640; O -1.791 0.509 -0.187; H -2.313 2.891 -1.334; H -1.291 1.914 -2.404; H -2.984 2.199 -2.817; H -2.648 -0.092 -1.905; H -4.833 1.011 -1.430; H -4.154 1.728 0.040; H -4.339 -0.029 -0.084; C 4.031 0.340 -0.840; C 2.968 -0.133 0.126; C 3.344 -1.413 0.841; O 1.766 -0.344 -0.611; H 3.713 1.257 -1.338; H 4.217 -0.421 -1.600; H 4.965 0.538 -0.311; H 2.787 0.656 0.866; H 2.537 -1.735 1.501; H 3.541 -2.206 0.116; H 4.243 -1.263 1.442"}}, {"species": "propene", "name": "propene", "formula": "C3H6", "smiles": "C=CC", "spin": "singlet"}], "run_times": ["search over shapes, conformers and spins, with the learned potential OrbMol-v2, 3 runs (9 to 46 atoms): 18 to 926 s each on 4 vCPUs (AMD EPYC).", "PBE0-D3(BJ) relaxations and vibrations, in the DFT code (46 atoms): 1,294 s on 32 vCPUs (AMD EPYC).", "single points in four functionals, with PBE0's charges and bond orders, in the DFT code, 2 runs (46 atoms): 230 to 296 s each on 32 vCPUs (AMD EPYC).", "PBE0-D3(BJ) relaxations and vibrations, in the DFT code (37 atoms): 859 s on 16 vCPUs (AMD EPYC).", "single points in four functionals, with PBE0's charges and bond orders, in the DFT code (37 atoms): 394 s on 16 vCPUs (AMD EPYC).", "PBE0-D3(BJ) relaxations and vibrations, in the DFT code (9 atoms): 12 s on 4 vCPUs (AMD EPYC).", "single points in four functionals, with PBE0's charges and bond orders, in the DFT code (9 atoms): 27 s on 4 vCPUs (AMD EPYC).", "PBE0 single points without and with spin–orbit coupling, in the DFT code, 3 runs (37 to 46 atoms): 36 to 86 s each on 16 vCPUs (AMD EPYC, Intel Xeon).", "PBE0 single points without and with spin–orbit coupling, in the DFT code (9 atoms): 4 s on 4 vCPUs (AMD EPYC).", "search for the saddle point, with the learned potential OrbMol-v2 (46 atoms): 2,673 s on 4 vCPUs (AMD EPYC).", "PBE0-D3(BJ) saddle search and vibrations, in the DFT code (46 atoms): 1,444 s on 32 vCPUs (AMD EPYC)."]}